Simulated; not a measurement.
{"formula": "RbFePaO4", "space_group": "Imma", "property": "relaxed structure and formation energy", "method": {"name": "r²SCAN+U (U = 2.5 eV on Fe)", "program": "dft", "known_error": "On oxides and halides with a U in our tests, it missed measured formation enthalpies by 0.03 eV per atom and volumes by 1% on average."}, "notes": ["A learned potential took the relaxation's first steps, and DFT finished it. No distortion of lower symmetry was looked for, except any that an order of spins or orbitals brings, so the crystal may be unstable against one.", "The values with spin–orbit coupling rest on a further run, with no atom moved and the spins started along c. All the others leave it out. With Pa to Cm we haven't tested the coupling's effect on the formation energy against measurement, and it can differ much between functionals and between programs.", "The hull is built from a list of measured and predicted phases of these elements, in the same method. Most of those were relaxed by a learned potential and then loosely by DFT, which in a few left the potential's cell as it was.", "The energies of the metals with a U, and of O₂, F₂ and Cl₂, each have a shift that is fitted to measured formation enthalpies.", "A label such as O1 counts that element's sites, in the structure's order.", "The formation energy is relative to bcc Rb, Fe's fitted energy, tetragonal Pa and O₂'s fitted energy.", "Our list of phases has no other structure of this formula, so none was compared.", "Few compounds of Pa have been made, so a missing competing phase is likelier than usual.", "Protactinium has no stable isotope, so this crystal is radioactive.", "Its gap is called direct or indirect in the zone of the magnetic cell, which is twice as large as the crystal's primitive cell and folds its bands.", "In our tests on oxides, the gap in r²SCAN with a U missed measured ones by 0.5 eV on average, and was about as often too wide as too narrow.", "r²SCAN+U can choose the wrong magnetic order, or give one to a crystal that really has none."], "caution": "Some of these results are doubtful; see the notes after them.", "values": {"formation_energy_eV_per_atom": -2.644, "energy_above_hull_meV_per_atom": 229, "band_gap_eV": 2.76, "gap_is_direct": true, "least_direct_gap_eV": 2.76, "density_g_per_cm3": 6.21, "volume_Å3_per_atom": 16.66, "magnetic_order": "antiferromagnetic", "kind_of_order_is_decided_in_this_method": false, "net_moment_μB_per_formula_unit": 0.0, "formation_energy_with_spin_orbit_eV_per_atom": -2.657, "band_gap_with_spin_orbit_eV": 2.68, "dimensions_of_bonding": 3, "is_polar": false, "nearest_neighbours_Å": {"Pa–O": 2.04, "Fe–O": 2.06, "Rb–O": 2.6}, "neighbours": {"Rb": "6 O (2 at 2.60, 2 at 2.66 and 2 at 3.16 Å) [2 more O at 3.77 Å]", "Fe": "6 O (2 at 2.06 and 4 at 2.40 Å, the nearest two 180° apart)", "Pa": "6 O (2 at 2.04 and 4 at 2.29 Å, the nearest two 180° apart) [PaO₆ octahedron, uneven bonds, angles 73 to 107°]", "O1": "1 Fe at 2.06 Å, 2 Pa at 2.29 Å and 1 Rb at 2.60 Å", "O2": "1 Pa at 2.04 Å, 2 Fe at 2.40 Å and 2 Rb at 2.66 and 3.16 Å"}, "shortest_distances_of_other_pairs_Å": {"Rb–Fe": 3.36, "Fe–Pa": 3.37, "Pa–Pa": 3.68, "Fe–Fe": 3.84, "Rb–Pa": 3.89, "Rb–Rb": 3.93}, "lowest_mixture_of_other_formulas": [{"formula": "RbPaO3", "space_group": "Pm-3m", "share_of_atoms": 0.714, "formation_energy_eV_per_atom": -3.445, "structure_is_from": "the Materials Project"}, {"formula": "Fe3O4", "space_group": "Imma", "share_of_atoms": 0.25, "formation_energy_eV_per_atom": -1.65, "structure_is_from": "the Materials Project"}, {"formula": "Fe", "share_of_atoms": 0.036}], "energy_above_that_mixture_meV_per_atom": 229}, "structure": {"cell": {"a": 7.361, "b": 7.679, "c": 8.254}, "sites": [["Rb", "4e", 0, 0.25, 0.6658], ["Fe", "4a", 0, 0, 0], ["Pa", "4c", 0.25, 0.25, 0.25], ["O", "8h", 0, 0.0725, 0.24], ["O", "8i", 0.195, 0.25, 0.0074]], "relaxed_in": "r²SCAN+U (U = 2.5 eV on Fe)", "before_relaxation": {"source": "a calculated one from the Alexandria database", "space_group": "Imma", "cell": {"a": 7.359, "b": 7.652, "c": 8.542}, "sites": [["Rb", "4e", 0, 0.25, 0.6602], ["Fe", "4a", 0, 0, 0], ["Pa", "4c", 0.25, 0.25, 0.25], ["O", "8h", 0, 0.0718, 0.2399], ["O", "8i", 0.1972, 0.25, 0.0124]]}}, "notes_on_the_results": {"notes": ["Through its 6 O, Fe shares edges with 2 Fe and 4 Pa. Through its 6 O, Pa shares edges with 4 Fe and 2 Pa. That count leaves out Rb.", "The lowest calculated mixture of competing phases rests on the fitted energy of Fe, with which that metal's compounds are usually off by 0.1 eV for each of its atoms, and seldom by over 0.3. Alloys and other metal-rich compounds of Fe are left out in r²SCAN+U, and one of them might lower the mixture.", "The magnetic order is undecided, since the lowest states are too close to rank with confidence.", "Occupations of the d shells' natural orbitals, out of 1 for each spin, with U = 2.5 eV on Fe: Fe, majority 1.00 × 4, 0.98 and minority 0.98, 0.15, 0.07, 0.04, 0.03.", "The electrons with a U may settle in several states, and this is the lowest that a search found in this cell."]}, "run_times": {"relaxation_and_ground_state": ["The learned potential PET-OMat, first guess at the structure, which DFT may not use (14 atoms): 9 s on 4 vCPUs (AMD EPYC).", "r²SCAN+U single point, 15 runs: from 18 s (14 atoms, 3×3×3 k-mesh, spin-polarised, light settings) to 2.6 min (14 atoms, 45 k-points, spin-polarised) on 4 vCPUs (Intel Xeon), summing to 14 min.", "r²SCAN+U single point, 2 runs (spin-polarised): 42 s (14 atoms, 192 k-points) and 49 s (28 atoms, 96 k-points) on 16 vCPUs (Intel Xeon).", "r²SCAN+U search for the lowest filling of the orbitals, 3 runs (spin-polarised, light settings): from 35 s (28 atoms, 8 k-points) to 42 s (14 atoms, 16 k-points) on 4 vCPUs (Intel Xeon), summing to 1.9 min.", "r²SCAN+U relaxation, 2 runs (14 atoms, 45 k-points, spin-polarised): 90 s (8 steps) and 1.9 min (9 steps) on 16 vCPUs (Intel Xeon).", "r²SCAN+U single point with band energies, 3 runs (28 atoms, spin-polarised): from 32 s (3×3×3 k-mesh, bands at 13 k-points) to 85 s (96 k-points, bands at 55 k-points) on 16 vCPUs (Intel Xeon), summing to 3.1 min.", "r²SCAN+U+SOC single point with band energies (28 atoms, 3×3×3 k-mesh, bands at 13 k-points): 8.4 min on 16 vCPUs (Intel Xeon).", "Together these used 5.5 vCPU-hours."]}}